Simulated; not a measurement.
{"formula": "LaPdCd2", "space_group": "Cmcm", "property": "Bader charges", "method": {"name": "r²SCAN, with Bader's analysis of the density", "program": "our DFT code", "known_error": "In our tests on over 100 crystals, our DFT code's and VASP's mean charges of an element differed by 0.01 e in the median, and by about 0.3 e at most, in perchlorates, where our DFT code's match a calculation with all the electrons."}, "notes": ["A Bader charge is not an oxidation state: in a salt it's usually smaller, and in an alloy it also counts how the atoms share the space.", "Our own script averages the atoms' charges, and gives any maximum of the density on a bond between two like atoms of a non-metal or metalloid to those atoms.", "Electrons between the atoms, as in an electride, count as an atom's unless the density has a maximum there."], "values": {"mean_charges_e": {"La": 1.45, "Pd": -0.97, "Cd": -0.24}, "mean_basin_volumes_Å3": {"La": 23.4, "Pd": 22.4, "Cd": 23.6}}, "structure": {"cell": {"a": 4.345, "b": 10.132, "c": 8.444}, "sites": [["La", "4c", 0, 0.0635, 0.25], ["Pd", "4c", 0, 0.7807, 0.25], ["Cd", "8f", 0, 0.3537, 0.0492]], "relaxed_in": "r²SCAN", "starting_structure": "a calculated one from the Materials Project"}, "ground_state": {"method": "r²SCAN", "program": "our DFT code", "energy_above_hull_meV_per_atom": 0, "magnetic_order": "none"}, "run_times": {"this_property": ["Our DFT code, r²SCAN single point with Bader charges (8 atoms, 480 k-points): 35 s on 4 vCPUs (AMD EPYC)."]}}